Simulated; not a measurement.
{"formula": "CaLa2Ni4In2", "space_group": "C2/m", "property": "plasma frequency and Fermi velocity", "method": {"name": "r²SCAN", "program": "The DFT code and BoltzTraP2 26.3.1", "known_error": "In our tests on 28 metals, its plasma frequencies missed the measured ones by 13% in the median and were mostly too high, most of all in the magnets Fe and FeSn, at 1.7 and 2.6 times the measured."}, "notes": ["BoltzTraP2 interpolated the bands from 2360 irreducible k-points. The sums over the Fermi surface are at 300 K, without spin–orbit coupling. The plasma frequency is Drude's, unscreened. All electrons are taken to have one mean free path λ, which isn't calculated. Correlations that make electrons heavier are left out."], "values": {"plasma_frequency_eV": 3.04, "rms_fermi_velocity_1e5_m_per_s": 3.26, "resistivity_times_mean_free_path_1e-16_ohm_m2": 19.0, "lowest_plasma_frequency_eV": 2.34, "highest_plasma_frequency_eV": 3.82, "resistivity_times_mean_free_path_along_best_axis_1e-16_ohm_m2": 13.0, "resistivity_times_mean_free_path_along_worst_axis_1e-16_ohm_m2": 27.9}, "structure": {"cell": {"a": 10.415, "b": 4.355, "c": 8.462, "beta": 96.27}, "sites": [["Ca", "2a", 0, 0, 0], ["La", "4i", 0.375, 0, 0.623], ["Ni", "4i", 0.0801, 0, 0.6232], ["Ni", "4i", 0.2569, 0, 0.915], ["In", "4i", 0.325, 0, 0.2141]], "relaxed_in": "r²SCAN", "starting_structure": "a calculated one from the Open Quantum Materials Database"}, "ground_state": {"method": "r²SCAN", "program": "dft", "energy_above_hull_meV_per_atom": 93, "magnetic_order": "none"}, "notes_on_the_results": {"notes": ["The plasma frequency is 3.82 eV along b, 2.76 normal to the ab plane and 2.34 along a, with a root mean square of 3.04. On their own k-mesh, these sums have 0.70 states per eV and atom at the Fermi level.", "The resistivity times λ is 13.0 × 10⁻¹⁶ Ω m² along b, 22.3 along c and 27.9 normal to the bc plane, with a harmonic mean of 19.0."]}, "run_times": {"this_property": ["r²SCAN single point with band energies, 8 runs (9 atoms, 240 k-points): from 10 s (bands at 124 k-points) to 37 s (bands at 845 k-points) on 16 vCPUs, summing to 3.1 min.", "BoltzTraP2, band interpolation and Boltzmann transport, 4 runs (9 atoms, 6 bands): from 4 s (124 irreducible k-points) to 25 s (2,360 irreducible k-points) on 4 vCPUs (AMD EPYC), summing to 37 s.", "Together these used 53 vCPU-minutes."]}}